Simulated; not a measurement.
{"formula": "IrV5Te12", "space_group": "Cm", "property": "Mössbauer parameters", "of": {"nucleus": "193Ir"}, "method": {"name": "r²SCAN+rVV10", "program": "dft", "known_error": "These runs use the DFT code's usual PAW data, as the ground state did."}, "notes": ["The hyperfine field rests on the calculated magnetic order, leaves out its orbital and dipolar parts, which can be as large, and isn't given as a value. It has hardly been tested at this nucleus, and may be several times off.", "Spin–orbit coupling is left out, which can move the gradients at and beside Ir and Te. In our tests it moved some heavy elements' by next to nothing, and Bi's in Bi₂Se₃ by over half.", "The gradients are those of the magnetic state, whose order, uneven filling of the orbitals or slight distortion can give a site a gradient or an asymmetry that the structure's symmetry forbids.", "The remaining notes are on the crystal's structure and ground state.", "r²SCAN+rVV10 can give a metal moments that are too large, or that the real one lacks, and can choose the wrong order."], "caution": "The crystal's structure or ground state is in some doubt; see the notes after the results.", "values": {"sites": {"Ir": {"isomer_shift_mm_per_s": -0.79, "quadrupole_splitting_mm_per_s": -0.8, "Vzz_1e21_V_per_m2": -4.88, "asymmetry": 0.61, "Vzz_axis": "at 62° to its shortest bond (to Te)", "contact_hyperfine_field_T": null}}}, "structure": {"cell": {"a": 6.201, "b": 11.401, "c": 13.423, "beta": 98.74}, "sites": [["Ir", "2a", 0, 0, 0], ["V", "2a", 0.458, 0, 0.5016], ["V", "4b", 0.4166, 0.1666, 0.0009], ["V", "4b", 0.4593, 0.3334, 0.5004], ["Te", "2a", 0.0802, 0, 0.3744], ["Te", "2a", 0.2632, 0, 0.8659], ["Te", "2a", 0.6665, 0, 0.1109], ["Te", "2a", 0.8367, 0, 0.6273], ["Te", "4b", 0.0806, 0.3344, 0.374], ["Te", "4b", 0.1465, 0.1683, 0.1309], ["Te", "4b", 0.2532, 0.3425, 0.8827], ["Te", "4b", 0.3373, 0.1678, 0.6276]], "relaxed_in": "r²SCAN+rVV10", "starting_structure": "a calculated one from the Alexandria database"}, "ground_state": {"method": "r²SCAN+rVV10", "program": "dft", "energy_above_hull_meV_per_atom": 101, "magnetic_order": "ferromagnetic", "kind_of_order_is_decided_in_this_method": false}, "notes_on_the_results": {"notes": ["The parameters are for atoms at rest. Velocities are for the γ ray of 73 keV. The splitting has the sign of eQVzz, for the ground level's tabulated quadrupole moment Q of +751 mb (Stone, IAEA, INDC(NDS)-0833, 2021).", "At Ir the calculation gives a contact hyperfine field of +40.0 T, counted as positive along the crystal's net spin moment.", "By Löwdin's projections in the DFT code, Ir's d orbitals hold 8.08 electrons, and dxy + dx²−y² − (dxz + dyz)/2 − dz² is 0.00, with z along the axis of Vzz. These counts move charge from anions to cations, so they compare only between sites with like neighbours, and to about 0.03 electron. A positive imbalance makes Vzz more positive, but uneven p orbitals, which aren't counted, often outweigh it.", "The isomer shift is against Ir metal, from the density at the nucleus by a straight line that is fitted to the measured shifts of 7 sites. So few sites make the known error itself unsure, and five of them are complex ions, which we calculated in salts of our own choice.", "The remaining notes are on the crystal's structure and ground state.", "The crystal's relaxation began in space group C2/m with 18 atoms in the primitive cell, and didn't keep that symmetry.", "The magnetic order is undecided, since the lowest states are too close to rank with confidence."]}, "run_times": {"this_property": ["r²SCAN+rVV10 single point with electric field gradients (36 atoms, 120 k-points, spin-polarised): 13 min on 16 vCPUs (Intel Xeon).", "r²SCAN+rVV10 single point with electric field gradients on a coarser k-mesh as a check (36 atoms, 75 k-points, spin-polarised): 10 min on 16 vCPUs (Intel Xeon).", "r²SCAN+rVV10 single point (36 atoms, 120 k-points, spin-polarised): 22 min on 16 vCPUs (Intel Xeon).", "Together these used 12 vCPU-hours."]}}